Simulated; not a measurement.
{"formula": "Rb2ZnCo3F12", "space_group": "P-1", "property": "Bader charges", "method": {"name": "r²SCAN+U (U = 2.3 eV on Co), with Bader's analysis of the density", "program": "our DFT code", "known_error": "In our tests on over 100 crystals, our DFT code's and VASP's mean charges of an element differed by 0.01 e in the median, and by about 0.3 e at most, in perchlorates, where our DFT code's match a calculation with all the electrons."}, "notes": ["Sites are numbered by element in the order of the structure's list, and are given only where an element's atoms differ by 0.05 e or more.", "A Bader charge is not an oxidation state: in a salt it's usually smaller, and in an alloy it also counts how the atoms share the space.", "Our own script averages the atoms' charges, and gives any maximum of the density on a bond between two like atoms of a non-metal or metalloid to those atoms.", "The remaining notes are on the crystal's structure and ground state.", "The crystal's structure is within 0.1 Å of space group C2/m.", "In our tests on five chlorides and bromides, the gap in r²SCAN with a U was up to 1.5 eV too narrow. We have tested no fluoride, whose gap may be several eV too narrow.", "r²SCAN+U can choose the wrong magnetic order, or give one to a crystal that really has none.", "With a U, an order of the d orbitals can distort a crystal far more than it really does."], "caution": "The crystal's structure or ground state is in some doubt; see the notes after the results.", "values": {"mean_charges_e": {"Rb": 0.94, "Zn": 1.54, "Co": 1.86, "F": -0.75}, "charges_of_unlike_sites_e": {"Co1": 2.0, "Co2": 1.59, "Co3": 1.99, "F1": -0.73, "F2": -0.76, "F3": -0.74, "F4": -0.78, "F5": -0.75, "F6": -0.74}, "mean_basin_volumes_Å3": {"Rb": 30.0, "Zn": 8.4, "Co": 7.7, "F": 14.8}}, "structure": {"cell": {"a": 7.214, "b": 7.246, "c": 7.255, "alpha": 90.07, "beta": 119.75, "gamma": 119.45}, "sites": [["Rb", "2i", 0.2508, 0.3652, 0.6322], ["Zn", "1a", 0, 0, 0], ["Co", "1c", 0, 0.5, 0], ["Co", "1d", 0.5, 0, 0], ["Co", "1f", 0.5, 0, 0.5], ["F", "2i", 0.1455, 0.3355, 0.0781], ["F", "2i", 0.2378, 0.669, 0.9201], ["F", "2i", 0.2447, 0.6861, 0.3144], ["F", "2i", 0.2476, 0.0781, 0.9215], ["F", "2i", 0.2673, 0.0839, 0.3307], ["F", "2i", 0.3588, 0.9347, 0.6681]], "relaxed_in": "r²SCAN+U (U = 2.3 eV on Co)", "starting_structure": "a calculated one from the Alexandria database"}, "ground_state": {"method": "r²SCAN+U", "program": "our DFT code", "energy_above_hull_meV_per_atom": 17, "magnetic_order": "ferrimagnetic", "kind_of_order_is_decided_in_this_method": false}, "notes_on_the_results": {"notes": ["The remaining notes are on the crystal's structure and ground state.", "The crystal's relaxation began in space group R-3m with 18 atoms in the primitive cell, and didn't keep that symmetry.", "The magnetic order is undecided, since most of the net moment is that of Co spins, alone or in chains or layers, on which the other spins' couplings largely cancel, and no order was obtained that differs only in that these alternate."]}, "run_times": {"this_property": ["Our DFT code, r²SCAN+U single point with Bader charges (18 atoms, 144 k-points, spin-polarised): 95 s on 16 vCPUs (Intel Xeon)."]}}